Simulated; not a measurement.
{"formula": "C13H16N6O", "space_group": "P-1", "property": "orbital make-up of the electronic states", "method": {"name": "r²SCAN+rVV10, with Löwdin's projections of the states", "program": "our DFT code", "known_error": "In our tests on 61 crystals, our DFT code and VASP agreed within 0.05 eV on a centre and 1 point on a share nine times in ten, but another choice of orbitals often changes a share by 10 to 60% of itself, and typically moves a centre by 0.1 eV, or by 0.3 for an early metal's d and 0.7 for a metal's p."}, "notes": ["Our DFT code projects the states on free atoms' orbitals, made orthogonal by Löwdin's method, and our own script averages over energy, so counts and shares are approximate.", "A shell's centre is the mean energy of the middle 80% of its filled states, over all its element's atoms, and its marks are the means around their 10% and 90% points. Its count includes its share of the bonds, so a formally empty shell has one too.", "Energies are from the valence-band top, and states are counted down to −12 eV. A shell may have gaps between its marks, so its centre is a mean and needn't be a level. Weight in a distant band can pull a mark far out, and the centre too.", "The shares of the highest filled and the lowest empty state are means over any states that are degenerate with them. Those within 0.3 eV can differ, since a flatter band nearby can outweigh that state.", "The rest of the states lies in shells that aren't named, such as most elements' outer s, or in no orbital, as between the atoms.", "The remaining notes are on the crystal's structure and ground state.", "In a crystal of molecules, the gap in r²SCAN+rVV10 was typically 35 to 45% narrower than by G₀W₀ in our tests."], "caution": "Some of these results are doubtful; see the notes after them.", "structure": {"cell": {"a": 5.71, "b": 9.93, "c": 12.116, "alpha": 65.33, "beta": 75.73, "gamma": 85.54}, "sites": [["C", "2i", 0.0007, 0.4597, 0.2446], ["C", "2i", 0.0755, 0.6859, 0.7172], ["C", "2i", 0.1399, 0.2278, 0.4267], ["C", "2i", 0.1463, 0.483, 0.3148], ["C", "2i", 0.1699, 0.9032, 0.845], ["C", "2i", 0.2271, 0.5336, 0.8732], ["C", "2i", 0.2506, 0.8936, 0.9608], ["C", "2i", 0.3213, 0.6501, 0.3767], ["C", "2i", 0.3432, 0.8067, 0.7905], ["C", "2i", 0.364, 0.8097, 0.3465], ["C", "2i", 0.4244, 0.2872, 0.6706], ["C", "2i", 0.4718, 0.8009, 0.9627], ["C", "2i", 0.4779, 0.2453, 0.1288], ["H", "2i", -0.0171, 0.8634, 0.8715], ["H", "2i", 0.0067, 0.7382, 0.0831], ["H", "2i", 0.1537, 0.7071, 0.2268], ["H", "2i", 0.1507, 0.0094, 0.5503], ["H", "2i", 0.1774, 0.0178, 0.7768], ["H", "2i", 0.2677, 0.5739, 0.4742], ["H", "2i", 0.2927, 1.0044, 0.9505], ["H", "2i", 0.318, 0.1385, 0.5638], ["H", "2i", 0.3282, 0.498, 0.9444], ["H", "2i", 0.3162, 0.8911, 0.2626], ["H", "2i", 0.3108, 0.3237, 0.6043], ["H", "2i", 0.3275, 0.8421, 0.424], ["H", "2i", 0.3348, 0.2692, 0.7655], ["H", "2i", 0.3277, 0.313, 0.1468], ["H", "2i", 0.4332, 0.8704, 0.6923], ["H", "2i", 0.4245, 0.2241, 0.9674], ["O", "2i", 0.0693, 0.8336, 0.0744], ["N", "2i", 0.0133, 0.8066, 0.6273], ["N", "2i", 0.0966, 0.4464, 0.8534], ["N", "2i", 0.2061, 0.6196, 0.2973], ["N", "2i", 0.2178, 0.3641, 0.4033], ["N", "2i", 0.2222, 0.6796, 0.7935], ["N", "2i", 0.2303, 0.1127, 0.5123]], "relaxed_in": "r²SCAN+rVV10", "starting_structure": "a measured one from the Crystallography Open Database"}, "values": {"filled_shells": {"C 2p": {"electrons_per_atom": 2.6, "centre_eV": -5.68, "lower_mark_eV": -9.9, "upper_mark_eV": -2.1}, "H 1s": {"electrons_per_atom": 0.6, "centre_eV": -6.82, "lower_mark_eV": -10.7, "upper_mark_eV": -3.6}, "O 2p": {"electrons_per_atom": 4.7, "centre_eV": -4.34, "lower_mark_eV": -8.9, "upper_mark_eV": -1.7}, "N 2p": {"electrons_per_atom": 3.7, "centre_eV": -5.06, "lower_mark_eV": -10.3, "upper_mark_eV": -1.0}}, "shares_within_0.3_eV_of_the_valence_band_top_percent": {"N 2p": 52, "C 2p": 45, "H 1s": 1, "the rest": 2}, "shares_within_0.3_eV_of_the_conduction_band_bottom_percent": {"C 2p": 64, "N 2p": 25, "H 1s": 3, "O 2p": 1, "the rest": 8}, "shares_of_the_highest_filled_state_percent": {"N 2p": 52, "C 2p": 46, "H 1s": 1, "the rest": 2}, "shares_of_the_lowest_empty_state_percent": {"C 2p": 56, "N 2p": 35, "H 1s": 1, "the rest": 7}}, "ground_state": {"method": "r²SCAN+rVV10", "program": "our DFT code", "energy_above_hull_meV_per_atom": 197, "magnetic_order": "none"}, "notes_on_the_results": {"notes": ["What a shell has below the lowest energy that is counted, as in the 2s bands of N, O and F, is left out, so its count can be short. That limit may run through a band here, so the marks and centres of H 1s and N 2p may depend on it."]}, "run_times": {"this_property": ["Our DFT code, r²SCAN+rVV10 single point with density of states (72 atoms, 45 k-points, 420-point k-mesh for the density of states): 2.6 min on 16 vCPUs (AMD EPYC)."]}}